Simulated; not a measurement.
{"formula": "Zr3AlC2", "space_group": "P6_3/mmc", "property": "phonon-limited electrical resistivity", "method": {"name": "An attempt at harmonic phonons and their coupling to the electrons by linear response in r²SCAN, without spin–orbit coupling", "program": "dft", "known_error": "In our tests, several metals that have been made had an imaginary phonon in PBEsol, and of the 48 that didn't, three had one in r²SCAN."}, "structure": {"cell": {"a": 3.335, "c": 19.938}, "sites": [["Zr", "2a", 0, 0, 0], ["Zr", "4f", "1/3", "2/3", 0.1304], ["Al", "2b", 0, 0, 0.25], ["C", "4f", "1/3", "2/3", 0.5709]], "relaxed_in": "r²SCAN", "starting_structure": "a calculated one from the Open Quantum Materials Database"}, "values": {"resistivity_300K_microohm_cm": null}, "ground_state": {"method": "r²SCAN", "program": "dft", "energy_above_hull_meV_per_atom": 18, "magnetic_order": "none"}, "notes_on_the_results": {"notes": ["No value is given. In r²SCAN it has an imaginary harmonic phonon, of 4.1i meV at q = (0.5, 0, 0) in the reciprocal axes of the cell that is given. The crystal may distort, or be held by its atoms' own motion, or the functional may be wrong. A mode this small can also come from too few k-points. In that phonon, Al has 96% of the atoms' mean square displacement. That displacement is 97% in the plane of a and b. Of the mean square motion between Al and its nearest neighbours (Al and Zr), 58% is along the bonds and the rest across them. The run stops at the first phonon past about 2.5i meV, so any that it hadn't reached may be more strongly imaginary."]}, "run_times": {"this_property": ["r²SCAN single point, 2 runs (12 atoms): 7 s (98 k-points) and 9 s (675 k-points) on 4 vCPUs (AMD EPYC).", "r²SCAN relaxation (12 atoms, 242 k-points, 3 steps): 7 s on 16 vCPUs (AMD EPYC).", "r²SCAN DFPT electron–phonon coupling with its ground state, Boltzmann resistivity and Eliashberg equations, stopped early after an imaginary phonon (12 atoms, 128 k-points, 16-point q-mesh): 8.4 min on 60 vCPUs (Intel Xeon).", "Together these used 8.5 vCPU-hours."]}}